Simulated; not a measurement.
{"formula": "Np2O5", "space_group": "P2/c", "property": "magnetic ground state among collinear orders", "method": {"name": "r²SCAN+U (U = 1 eV on Np)", "program": "dft", "known_error": "Our tests don't give its error for the magnetic order of a compound of Np or Pu, and it can choose the wrong order, or give one to a crystal that really has none. Its competing phases and elements may have used one too. Put on one zero, their energies agreed within 0.13 meV per atom in nine of ten, but about one magnetic run in fifty ended in another state."}, "notes": ["The moments are spins alone, and a site's is that within a sphere whose radius is about 0.4 of its atom's shortest bond.", "A label such as Np1 counts that element's sites, in the structure's order.", "The values with spin–orbit coupling rest on a further run, with no atom moved and the spins started along c. All the others leave it out. A small change in an actinide's spin doesn't show that the coupling matters little.", "The moments on neptunium are the spins alone, without the orbital moment, which opposes the spin and is usually as large or larger. The real moments on neptunium, and their order, may be quite different, or they may vanish.", "With spin–orbit coupling a gap in r²SCAN+U is usually too narrow, so it needn't be nearer the real one than the gap without."], "caution": "Some of these results are doubtful; see the notes after them.", "structure": {"cell": {"a": 8.179, "b": 6.624, "c": 9.361, "beta": 116.16}, "sites": [["Np", "2e", 0, 0.2086, 0.25], ["Np", "2f", 0.5, 0.2915, 0.25], ["Np", "4g", 0.2498, 0.2499, 0.7498], ["O", "2e", 0, 0.8502, 0.25], ["O", "2f", 0.5, 0.6505, 0.25], ["O", "4g", 0.1113, 0.2136, 0.4723], ["O", "4g", 0.2078, 0.4565, 0.2406], ["O", "4g", 0.2922, 0.0439, 0.259], ["O", "4g", 0.3832, 0.2861, 0.0277]], "relaxed_in": "r²SCAN+U (U = 1 eV on Np)", "starting_structure": "a measured one from the Crystallography Open Database"}, "values": {"magnetic_order": "ferromagnetic", "kind_of_order_is_decided_in_this_method": false, "net_moment_μB_per_formula_unit": 4.0, "magnetisation_T": 0.41, "site_moments_μB": {"Np1": 1.63, "Np2": 1.62, "Np3": 1.73, "O1": -0.04, "O2": -0.04, "O3": -0.09, "O4": -0.09, "O5": -0.09, "O6": -0.09}, "with_spin_orbit": {"sizes_of_spin_moments_μB": {"Np": 1.56}, "net_spin_moment_μB_per_formula_unit": 3.78}, "without_it_on_the_same_k_points": {"sizes_of_spin_moments_μB": {"Np": {"from": 1.62, "to": 1.73}}, "net_spin_moment_μB_per_formula_unit": 4.0}, "list_of_orders": [{"order": "parallel spins", "energy_meV_per_magnetic_atom": 0}, {"order": "spins opposed in 1/4 of the Np1–Np3 pairs at 3.66 Å, 1/4 of the Np2–Np3 pairs at 3.66 Å, half of the Np3–Np3 pairs at 4.09 Å, half of the Np1–Np2 pairs at 4.13 Å, 1/4 of the Np1–Np3 pairs at 4.13 Å and 1/4 of the Np2–Np3 pairs at 4.13 Å", "energy_meV_per_magnetic_atom": 1.1}, {"order": "spins opposed in half of the Np1–Np3 pairs at 3.66 Å, none of the Np2–Np3 pairs at 3.66 Å, none of the Np3–Np3 pairs at 4.09 Å, half of the Np1–Np2 pairs at 4.13 Å, half of the Np1–Np3 pairs at 4.13 Å and none of the Np2–Np3 pairs at 4.13 Å", "energy_meV_per_magnetic_atom": 1.7}]}, "ground_state": {"method": "r²SCAN+U", "program": "dft", "energy_above_hull_meV_per_atom": 0}, "notes_on_the_results": {"notes": ["By their coarse meshes of k-points, the list's energies can be several meV off.", "The crystal's structure is within 0.1 Å of space group C2/c.", "The magnetic order is undecided, since the lowest states are too close to rank with confidence. The values are for one of them. The pairs that O bridges at over 140° are Np–O–Np at 4.09 to 4.21 Å (142 to 175°).", "This is the lowest state found from 59 collinear starts. The list's distances and energies, per Np, are from rougher runs with fewer k-points, on the structure relaxed from parallel spins. In the rougher runs, an opposed order at +1.1 meV per Np has a gap in r²SCAN+U that is 0.26 eV wider than parallel spins'. The list leaves out further states, from +2.3 up.", "The electrons with a U may settle in several states, and this is the lowest that a search found in this cell."]}}